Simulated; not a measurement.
{"formula": "PdTe", "space_group": "P6_3/mmc", "property": "dilute substitutional solute", "of": {"solute": "Si"}, "method": {"name": "r²SCAN supercell, relaxed in a fixed cell and corrected for its strain", "program": "dft", "known_error": "In pure non-magnetic metals, plain r²SCAN missed 22 measured heats of solution by 0.13 eV on average and up to 0.5, 32 changes of volume by 0.6 Å³ and up to 3.8, with transition metals' the worst, and 18 bindings with a vacancy by 0.07 eV and up to 0.2, and all three heats at saturation were 0.3 to 0.7 eV too high; no compound was checked."}, "notes": ["One atom of Si took the place of one of Te or Pd in a supercell of 48 atoms that repeats every 10.1 Å, and the atoms were relaxed in the fixed cell. Each of two unlike sites was calculated.", "The values leave out spin–orbit coupling."], "caution": "The crystal's structure or ground state is in some doubt; see the notes after the results.", "values": {"replaces": "Te", "heat_of_solution_from_its_element_eV": -0.32, "chemical_potential_of_the_replaced_atom_for_that_heat_from_its_element_eV": -0.25, "heat_of_solution_at_saturation_eV": 0.74, "change_of_volume_Å3_per_solute_atom": -8.7}, "structure": {"cell": {"a": 4.183, "c": 5.739}, "sites": [["Pd", "2a", 0, 0, 0], ["Te", "2c", "1/3", "2/3", 0.25]], "relaxed_in": "r²SCAN", "starting_structure": "a measured one from the Crystallography Open Database"}, "ground_state": {"method": "r²SCAN", "program": "dft", "energy_above_hull_meV_per_atom": 23, "magnetic_order": "none"}, "notes_on_the_results": {"notes": ["Its heat of solution on Te is −0.32 eV, counted from Si (space group Fd-3m), so dissolving it gives off heat. By these energies the host lies above a mixture of other phases, and so can't grow in equilibrium. The conditions that those would set stand in for its growth, with a chemical potential, counted from the element at 0 K, of −0.25 eV for Te. The heat would be 1.12 eV on Pd. At saturation the heat on Te is 0.74 eV, with chemical potentials, counted from the elements at 0 K, of −1.06 eV for Si and −0.25 eV for Te, in equilibrium with solid PdTe₂ from the Materials Project, solid Pd₃Te₂ from OQMD and solid Pd₂Si from the Materials Project. That heat depends on how stable solid Pd₃Te₂ really is, for which only a predicted structure was used. The higher the heat at saturation, the less dissolves. The host lies 23 meV per atom above its competing phases of other formulas, and is taken as level with them for the chemical potentials, which is a convention: setting them by the host and some of those phases could move a heat by many times that much.", "With the Si on Te, relaxing moves the nearest atoms: 6 Pd by 0.16 to 0.63 Å inwards. The Si ends 0.36 Å off the site, and as nearest neighbours has 6 Pd at 2.41 to 2.47 Å. By the cell's stress and the host's bulk modulus, each atom of Si would shrink the crystal by 8.7 Å³, or 40% of a mean atom's volume. For the fixed cell's strain, 0.02 eV has been taken off its energy there. One Te lies 7.1 Å away, about as far as the supercell reaches, yet its bond to one Pd, which is 5.0 Å from the defect, goes from 2.81 to 2.91 Å. So the distortion may be that of the defect and its copies together, and a lone one's may differ. This state has no moments, and no run started with one on the solute.", "On Pd the Si would change the volume by +11.7 Å³, and has 2 Pd at 2.29 to 2.52 Å and 6 Te at 2.65 to 3.26 Å.", "No site between the atoms was calculated. Each cell was relaxed again after the Si had been pushed 0.3 Å off its place, so that no symmetry could hold it. That lowered the cell's energy by 0.09 eV for the lone Si on Te and 0.05 eV for the lone Si on Pd, and the results above are for those forms. A lower form may still have been missed. Zero-point motion and the entropy of vibrations are left out.", "The remaining notes are on the crystal's structure and ground state.", "Learned potentials relaxed some other structures of this formula and put them higher, and DFT didn't calculate them, so one may still be lower."]}, "run_times": {"this_property": ["Choice of a supercell: 2 s on 16 vCPUs (Intel Xeon).", "r²SCAN single point, 3 runs (4 atoms, 1,536 k-points): 10 to 16 s each on 4 vCPUs (Intel Xeon), summing to 40 s.", "r²SCAN relaxation in a fixed cell, 8 runs (48 atoms, 3×3×3 k-mesh): from 14 s (3 steps) to 4.2 min (14 steps) on 16 vCPUs (AMD EPYC), summing to 12 min.", "r²SCAN single point, 8 runs (48 atoms): from 38 s (3×3×3 k-mesh, spin-polarised) to 4.5 min (128 k-points) on 16 vCPUs (AMD EPYC), summing to 17 min.", "Together these used 7.8 vCPU-hours.", "Its runs, timed or not, include those on the perfect crystal, but not any shared ones behind its elements' energies and its competing phases."]}}